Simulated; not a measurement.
{"formula": "Ce2S3", "space_group": "Pnma", "property": "magnetic moments under pressure", "method": {"name": "r²SCAN, from cells of slightly less and more volume with the shape and atoms relaxed, at 0 K", "program": "dft", "known_error": "In our tests of r²SCAN on three strongly magnetic metals, the net moment's fall with pressure was within 12% of the measured one in two of them, but three times too small in YFe₂, and in 29 crystals whose d ln m/d ln V was 1 or more, another meta-GGA found no magnetic order in half, and typically differed by a factor of two in the rest."}, "notes": ["The remaining notes are on the crystal's structure and ground state.", "r²SCAN leaves the 4f electron of trivalent Ce at the Fermi level, which can make an insulator a metal. A partly filled 4f shell has several states in r²SCAN, and a calculation can end in one that is up to 0.1 eV per atom above the lowest.", "r²SCAN can give a metal moments that are too large, or that the real one lacks, and can choose the wrong order."], "caution": "Some of these results are doubtful; see the notes after them.", "structure": {"cell": {"a": 7.572, "b": 4.098, "c": 15.665}, "sites": [["Ce", "4c", 0.1375, 0.25, 0.2074], ["Ce", "4c", 0.2631, 0.25, 0.9577], ["S", "4c", 0.0123, 0.25, 0.392], ["S", "4c", 0.1507, 0.25, 0.7803], ["S", "4c", 0.3732, 0.25, 0.5682]], "relaxed_in": "r²SCAN", "starting_structure": "a measured one from the Crystallography Open Database"}, "values": {"log_moment_slope_with_log_volume": null, "hydrostatic_bulk_modulus_GPa": null}, "ground_state": {"method": "r²SCAN", "program": "dft", "energy_above_hull_meV_per_atom": 0, "magnetic_order": "ferromagnetic", "kind_of_order_is_decided_in_this_method": false}, "notes_on_the_results": {"notes": ["Under pressure the energy jumps in a strained cell, as it does where the electrons end in another state, so no slope is given.", "Its elastic constants didn't settle whether the structure is mechanically stable, and these results are for it with its symmetry kept.", "The remaining notes are on the crystal's structure and ground state.", "Learned potentials relaxed some other structures of this formula and put them higher, and DFT didn't calculate them, so one may still be lower.", "The magnetic order is undecided, since the lowest states are too close to rank with confidence.", "The ground state's bands, in r²SCAN, touch or overlap only slightly, and that functional can close a real gap."]}, "run_times": {"this_property": ["r²SCAN relaxation in a fixed cell, with its SCF unconverged, 4 runs (20 atoms, 180 k-points, spin-polarised): 4.8 to 6.7 min each on 16 vCPUs (AMD EPYC), summing to 22 min.", "r²SCAN relaxation in a fixed cell, 5 runs (20 atoms, 180 k-points, spin-polarised): from 15 min (4 steps) to 32 min (3 steps) on 32 vCPUs (AMD EPYC), summing to 2.2 h.", "r²SCAN relaxation in a fixed cell, 2 runs (20 atoms, 180 k-points, spin-polarised, 5 steps): 11 to 18 min each on 16 vCPUs (AMD EPYC).", "Together these used 84 vCPU-hours."]}}